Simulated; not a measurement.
{"formula": "La2Ag3AuZn4", "space_group": "P-4m2", "property": "Bader charges", "method": {"name": "r²SCAN, with Bader's analysis of the density", "program": "our DFT code", "known_error": "In our tests on over 100 crystals, our DFT code's and VASP's mean charges of an element differed by 0.01 e in the median, and by about 0.3 e at most, in perchlorates, where our DFT code's match a calculation with all the electrons."}, "notes": ["Sites are numbered by element in the order of the structure's list, and are given only where an element's atoms differ by 0.05 e or more.", "A Bader charge is not an oxidation state: in a salt it's usually smaller, and in an alloy it also counts how the atoms share the space.", "Our own script averages the atoms' charges, and gives any maximum of the density on a bond between two like atoms of a non-metal or metalloid to those atoms.", "Electrons between the atoms, as in an electride, count as an atom's unless the density has a maximum there.", "The values leave out spin–orbit coupling."], "caution": "The crystal's structure or ground state is in some doubt; see the notes after the results.", "structure": {"cell": {"a": 4.56, "c": 10.053}, "sites": [["La", "2g", 0, 0.5, 0.2483], ["Ag", "1a", 0, 0, 0], ["Ag", "2g", 0, 0.5, 0.6237], ["Au", "1b", 0.5, 0.5, 0], ["Zn", "1c", 0.5, 0.5, 0.5], ["Zn", "1d", 0, 0, 0.5], ["Zn", "2g", 0, 0.5, 0.875]], "relaxed_in": "r²SCAN", "starting_structure": "a calculated one from the Alexandria database"}, "values": {"mean_charges_e": {"La": 1.58, "Ag": -0.7, "Au": -1.04, "Zn": 0.0}, "charges_of_unlike_sites_e": {"Ag1": -0.51, "Ag2": -0.8, "Zn1": -0.07, "Zn2": -0.07, "Zn3": 0.06}, "mean_basin_volumes_Å3": {"La": 23.7, "Ag": 23.0, "Au": 25.4, "Zn": 16.8}}, "ground_state": {"method": "r²SCAN", "program": "our DFT code", "energy_above_hull_meV_per_atom": 63, "magnetic_order": "none"}, "notes_on_the_results": {"notes": ["The remaining notes are on the crystal's structure and ground state.", "The crystal's relaxation moved far from the starting structure."]}, "run_times": {"this_property": ["Our DFT code, r²SCAN single point with Bader charges (10 atoms, 432 k-points): 45 s on 4 vCPUs (AMD EPYC)."]}}